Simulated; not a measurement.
{"formula": "In2SnS", "space_group": "I-42d", "property": "shifts of the vibrations at Γ with pressure", "method": {"name": "harmonic modes at Γ, from force constants by displacements in r²SCAN+rVV10, in cells with 2% less and more volume, with the shape and atoms relaxed", "program": "The DFT code, with our own scripts for the modes and their slopes", "known_error": "In our only test on a metal, Sb, the slope was nearly twice the measured one, while in 14 insulators without moments, half of 62 measured slopes, all under 10 cm⁻¹ per GPa, were met within 0.4."}, "notes": ["A Grüneisen parameter is −d ln ν/d ln V, and a slope is that times the frequency over the bulk modulus, both at zero pressure and 0 K.", "Under 50 cm⁻¹ neither a Grüneisen parameter nor a slope counts as a value, since a small error in the forces can change them much.", "In our tests, two codes' Grüneisen parameters differed by up to 0.15 for lines above 170 cm⁻¹, and mostly by up to 0.4 for those from 90 to 150, and none under 90 was compared. For a line near 90 cm⁻¹ that pressure softens fast, they were −5.9 and −4.4.", "In our tests on 20 non-magnetic metals in r²SCAN, 1.5 times the k-points along each axis changed the highest line's Grüneisen parameter by 3% or less in 18, and by 10 and 14% in the other two.", "The k-points can move a metal's low modes far: in our tests a denser mesh raised one by half in one metal, and made a large imaginary one real in another.", "The values leave out spin–orbit coupling."], "caution": "Some of these results are doubtful; see the notes after them.", "values": {"highest_mode_slope_cm-1_per_GPa": 10.1, "highest_mode_gruneisen_parameter": 1.99, "least_gruneisen_parameter_of_modes_from_50_cm-1": -0.4, "modes": [{"frequency_cm-1": 40, "symmetry": "E", "allowed_in": "Raman and infrared", "gruneisen_parameter": null, "slope_cm-1_per_GPa": null, "kinetic_energy_and_motion": "In 59%, Sn 39%"}, {"frequency_cm-1": 53, "symmetry": "E", "allowed_in": "Raman and infrared", "gruneisen_parameter": -0.2, "slope_cm-1_per_GPa": -0.3, "kinetic_energy_and_motion": "In 84%"}, {"frequency_cm-1": 61, "symmetry": "B2", "allowed_in": "Raman and infrared", "gruneisen_parameter": -0.4, "slope_cm-1_per_GPa": -0.5, "kinetic_energy_and_motion": "In 74%, Sn 20%"}, {"frequency_cm-1": 66, "symmetry": "B1", "allowed_in": "Raman", "gruneisen_parameter": -0.3, "slope_cm-1_per_GPa": -0.4, "kinetic_energy_and_motion": "In 62%, Sn 36%"}, {"frequency_cm-1": 131, "symmetry": "A2", "allowed_in": "neither Raman nor infrared", "gruneisen_parameter": 1.4, "slope_cm-1_per_GPa": 4.0, "kinetic_energy_and_motion": "In 100%"}, {"frequency_cm-1": 132, "symmetry": "A1", "allowed_in": "Raman", "gruneisen_parameter": 1.2, "slope_cm-1_per_GPa": 3.5, "kinetic_energy_and_motion": "In 100%"}, {"frequency_cm-1": 157, "symmetry": "A2", "allowed_in": "neither Raman nor infrared", "gruneisen_parameter": 1.0, "slope_cm-1_per_GPa": 3.5, "kinetic_energy_and_motion": "In 100%"}, {"frequency_cm-1": 164, "symmetry": "E", "allowed_in": "Raman and infrared", "gruneisen_parameter": 1.3, "slope_cm-1_per_GPa": 4.7, "kinetic_energy_and_motion": "Sn 65%, In 24%"}, {"frequency_cm-1": 171, "symmetry": "B1", "allowed_in": "Raman", "gruneisen_parameter": 1.27, "slope_cm-1_per_GPa": 4.7, "kinetic_energy_and_motion": "Sn 62%, In 30%"}, {"frequency_cm-1": 193, "symmetry": "E", "allowed_in": "Raman and infrared", "gruneisen_parameter": 1.23, "slope_cm-1_per_GPa": 5.2, "kinetic_energy_and_motion": "Sn 51%, In 47%"}, {"frequency_cm-1": 197, "symmetry": "B2", "allowed_in": "Raman and infrared", "gruneisen_parameter": 1.13, "slope_cm-1_per_GPa": 4.9, "kinetic_energy_and_motion": "In 51%, Sn 49%"}, {"frequency_cm-1": 206, "symmetry": "B2", "allowed_in": "Raman and infrared", "gruneisen_parameter": 2.43, "slope_cm-1_per_GPa": 10.9, "kinetic_energy_and_motion": "S 85%, In 15%; stretches In–S"}, {"frequency_cm-1": 212, "symmetry": "B1", "allowed_in": "Raman", "gruneisen_parameter": 2.26, "slope_cm-1_per_GPa": 10.5, "kinetic_energy_and_motion": "S 90%; stretches In–S"}, {"frequency_cm-1": 223, "symmetry": "E", "allowed_in": "Raman and infrared", "gruneisen_parameter": 1.81, "slope_cm-1_per_GPa": 8.8, "kinetic_energy_and_motion": "S 83%; stretches In–S"}, {"frequency_cm-1": 232, "symmetry": "E", "allowed_in": "Raman and infrared", "gruneisen_parameter": 1.99, "slope_cm-1_per_GPa": 10.1, "kinetic_energy_and_motion": "S 88%; stretches In–S"}], "bulk_modulus_GPa": 46, "percent_change_of_axes_for_1_percent_of_volume": {"a": 0.36, "c": 0.29}}, "structure": {"cell": {"a": 6.196, "c": 12.726}, "sites": [["In", "8d", 0.2672, 0.25, 0.125], ["Sn", "4a", 0, 0, 0], ["S", "4b", 0, 0, 0.5]], "relaxed_in": "r²SCAN+rVV10", "starting_structure": "a calculated one from the Alexandria database"}, "ground_state": {"method": "r²SCAN+rVV10", "program": "dft", "energy_above_hull_meV_per_atom": 80, "magnetic_order": "none"}, "notes_on_the_results": {"notes": ["If it's really a metal, free electrons largely hide the infrared lines.", "A separate calculation of its harmonic spectrum, by frozen waves, found no imaginary mode at its own wavevectors.", "The remaining notes are on the crystal's structure and ground state.", "The ground state's bands, in r²SCAN+rVV10, touch or overlap only slightly, and that functional can close a real gap."]}, "run_times": {"this_property": ["r²SCAN+rVV10 relaxation in a fixed cell, 3 runs (8 atoms, 392 k-points): from 17 s (1 step) to 84 s (3 steps) on 4 vCPUs (Intel Xeon), summing to 2.4 min.", "r²SCAN+rVV10 relaxation in a fixed cell, 2 runs (8 atoms, 392 k-points, 1 step): 10 to 13 s each on 16 vCPUs (Intel Xeon).", "r²SCAN+rVV10 finite-difference Γ-point phonons with their ground state, 3 runs (8 atoms, 392 k-points): 3.0 to 9.4 min each on 16 vCPUs, summing to 18 min.", "Together these used 5.0 vCPU-hours."]}}